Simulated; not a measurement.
{"material": "Er₂Pt on diamond(111)", "family": "contacts to diamond", "design": {"semiconductor": "diamond", "face": "(111)", "contact": "Er2Pt", "termination": null}, "name": "Er₂Pt on diamond(111)", "semiconductor": "diamond", "semiconductor_face": "(111)", "contact": "Er2Pt", "contact_structure": "relaxed from COD 1524412", "contact_space_group": "Pnma", "spin": "none, so any magnetic order is left out", "terminating_element": null, "segregated_element": null, "method": "Periodic cells of alternating semiconductor and contact, each with two interfaces and its own orientation of the contact, which takes the strain. The learned potential PET-MAD chose each cell's endings and arrangement. Our DFT code then relaxed all but the semiconductor's middle in r²SCAN (PAW, 480 eV). A barrier joins r²SCAN's Fermi level to the bulk's HSE06 band edges through the electrostatic potential in that middle, with spin–orbit coupling in the valence edge. It and the interface energy are means of the cell's two interfaces. The interface energy is against the bulk semiconductor and the strained contact, whose strain energy is the learned potential's, at the chemical potentials given, which are in the middle of any range that is left free, and against the pure element for any added atoms. That with no reservoir has each cell at the potentials that favour it least, of those that the two crystals allow. A relaxation has settled once its forces are under 0.12 eV/Å and the next step promises under 0.03 eV, or once they are under 0.35 eV/Å and two steps have gained under 0.03 eV.", "check_against_measurements": {"summary": "This method failed its comparison with measurements on such contacts. Against published hole barriers of 38 contacts on bare or terminated diamond, it was 0.62 eV off (root mean square), and 0.31 eV too high on average. The difference between two contacts or terminations was 0.66 eV off, which ties with the 0.67 eV of predicting none. Compounds and interface energies are unchecked. That comparison came before terminated faces were made to keep their order, and a rerun of most of those cases was no better. The calculated gap is 5.30 eV, against a measured 5.47 (as quoted by Baumann and Nemanich, Journal of Applied Physics 83, 2072, 1998). So these values are this method's, and aren't known to be a real contact's.", "properties": {}}, "known_limit": "Where our DFT code holds a lanthanide's 4f shell in the core, it uses pslibrary's PAW files with an added f projector. That projector was set by agreement with VASP, so a repeat in VASP isn't wholly independent.", "notes": ["with one cell, the barrier is that of the arrangement found, and another search could give a different one", "the 4f electrons of Er are held in the core, as for a trivalent atom", "every interface is clean and at 0 K; the search lets the outer 3 to 4 Å of each crystal mix, which for a reactive metal can take up most or all of the contact, as that may be only 11 Å thick", "the search is short and can miss the lowest arrangement, and the barriers have no image lowering or band bending", "the k-mesh is shifted to leave out the zone's centre, so states at a band's very edge aren't sampled; a negative barrier means that the Fermi level lies in the band, and its size is rough", "VASP supplied the band edges' small steps from the k-mesh to the true extrema, and the spin–orbit shift", "the learned potential was given Y in place of Er"], "electron_barrier_eV": 3.94, "hole_barrier_eV": 1.35, "hse06_band_gap_eV": 5.3, "interface_energy_J_per_m2": 2.67, "interface_energy_with_no_reservoir_J_per_m2": 3.26, "values_are": "means over the cells", "cells_without_a_result": 0, "barrier_standard_error_eV": 0.14, "barrier_standard_error_is": "from the 0.14 eV by which such a contact's cells usually scatter", "chemical_potentials_against_the_elements_eV": {"C": 0.0, "Er": -0.82, "Pt": -1.63}, "cells": [{"contact_face": "(100)", "contact_strains_percent": [6.9, 0.6], "area_angstrom2": 43.9, "formula": "C144Er20Pt8", "electron_barrier_eV": 3.94, "hole_barrier_eV": 1.35, "interface_energy_J_per_m2": 2.67, "k_mesh": [6, 4, 1], "largest_force_eV_per_angstrom": 0.261, "relaxation_settled": true, "thickest_mixed_layer_angstrom": 0.0, "contact_atoms": 28, "contact_atoms_over_3.6_angstrom_from_the_semiconductors": 20, "structure_from_the_learned_potential": {"lattice_angstrom": [[5.035, 0.0, 0.0], [0.0, 8.722, 0.0], [0.012, -3.504, 35.122]], "species": ["Er", "Pt", "Pt", "Er", "Er", "Er", "Er", "C", "C", "C", "C", "C", "C", "C", "C", "C", "C", "C", "C", "C", "C", "C", "C", "C", "C", "C", "C", "C", "C", "C", "C", "C", "C", "C", "C", "C", "C", "C", "C", "C", "C", "C", "C", "C", "C", "C", "C", "C", "C", "C", "C", "C", "C", "C", "C", "C", "C", "C", "C", "C", "C", "C", "C", "C", "C", "C", "C", "C", "C", "C", "C", "C", "C", "C", "C", "C", "C", "C", "C", "C", "C", "C", "C", "C", "C", "C", "C", "C", "C", "C", "C", "C", "C", "C", "C", "C", "C", "C", "C", "C", "C", "C", "C", "C", "C", "C", "C", "C", "C", "C", "C", "C", "C", "C", "C", "C", "C", "C", "C", "C", "C", "C", "C", "C", "C", "C", "C", "C", "C", "C", "C", "C", "C", "C", "C", "C", "C", "C", "C", "C", "C", "C", "C", "C", "C", "C", "C", "C", "C", "C", "C", "Er", "Er", "Er", "Er", "Pt", "Pt", "Er", "Er", "Er", "Er", "Pt", "Pt", "Er", "Er", "Er", "Er", "Pt", "Pt", "Er", "Er", "Er"], "cartesian_positions_angstrom": [[2.48, 6.118, -13.2], [2.445, 3.288, -12.771], [5.018, 8.145, -12.484], [0.004, 1.845, -10.711], [-0.002, 6.067, -10.572], [2.517, 8.443, -10.33], [2.523, 4.209, -10.166], [3.782, 0.739, -8.52], [1.249, 0.734, -8.523], [0.003, 7.261, -8.483], [-0.002, 2.915, -8.493], [3.805, 5.099, -8.454], [1.237, 5.099, -8.459], [2.518, 7.236, -8.432], [2.521, 2.872, -8.427], [0.001, 1.445, -8.037], [3.789, 7.99, -8.012], [1.251, 7.99, -8.012], [2.513, 1.442, -8.001], [3.791, 3.627, -7.981], [0.003, 5.813, -7.969], [1.247, 3.625, -7.988], [2.52, 5.812, -7.967], [5.032, 1.454, -6.426], [3.783, 8.001, -6.415], [1.259, 7.999, -6.418], [3.782, 3.627, -6.406], [5.044, 5.823, -6.408], [2.523, 1.441, -6.422], [2.519, 5.808, -6.398], [1.259, 3.636, -6.412], [0.005, 0.003, -5.913], [3.776, 2.174, -5.908], [2.525, 4.353, -5.908], [2.519, 8.722, -5.919], [3.786, 6.541, -5.914], [1.26, 6.547, -5.896], [1.262, 2.176, -5.926], [5.035, 4.363, -5.906], [3.786, 6.543, -4.37], [2.519, 4.359, -4.362], [3.779, 2.178, -4.356], [2.519, -0.004, -4.372], [0.011, 0.006, -4.36], [1.264, 6.547, -4.353], [1.257, 2.176, -4.37], [-0.001, 4.365, -4.362], [3.777, 5.09, -3.845], [1.26, 5.09, -3.85], [0.004, 7.274, -3.846], [3.775, 0.717, -3.859], [2.527, 7.271, -3.852], [1.273, 0.727, -3.852], [0.006, 2.912, -3.854], [2.514, 2.902, -3.85], [3.777, 5.088, -2.313], [1.259, 5.088, -2.313], [0.0, 7.268, -2.313], [3.777, 0.727, -2.313], [2.518, 7.268, -2.313], [1.259, 0.727, -2.313], [0.0, 2.907, -2.313], [2.518, 2.907, -2.313], [0.0, 5.814, -1.799], [2.518, 5.814, -1.799], [1.259, 7.995, -1.799], [0.0, 1.454, -1.799], [3.777, 7.995, -1.799], [2.518, 1.454, -1.799], [1.259, 3.634, -1.799], [3.777, 3.634, -1.799], [0.0, 5.814, -0.257], [2.518, 5.814, -0.257], [1.259, 7.995, -0.257], [0.0, 1.454, -0.257], [3.777, 7.995, -0.257], [2.518, 1.454, -0.257], [1.259, 3.634, -0.257], [3.777, 3.634, -0.257], [1.259, 6.541, 0.257], [3.777, 6.541, 0.257], [2.518, 8.722, 0.257], [1.259, 2.18, 0.257], [0.0, 0.0, 0.257], [3.777, 2.18, 0.257], [2.518, 4.361, 0.257], [0.0, 4.361, 0.257], [1.259, 6.541, 1.799], [3.777, 6.541, 1.799], [2.518, 8.722, 1.799], [1.259, 2.18, 1.799], [0.0, 0.0, 1.799], [3.777, 2.18, 1.799], [2.518, 4.361, 1.799], [0.0, 4.361, 1.799], [2.518, 7.268, 2.313], [0.0, 7.268, 2.313], [3.777, 0.727, 2.313], [2.518, 2.907, 2.313], [1.259, 0.727, 2.313], [0.0, 2.907, 2.313], [3.777, 5.088, 2.313], [1.259, 5.088, 2.313], [2.52, 7.27, 3.852], [0.0, 7.276, 3.851], [3.78, 0.728, 3.852], [2.518, 2.9, 3.849], [1.256, 0.727, 3.854], [0.001, 2.904, 3.848], [3.778, 5.089, 3.845], [1.259, 5.086, 3.852], [3.776, 8.0, 4.37], [2.519, 5.814, 4.361], [3.777, 3.632, 4.361], [5.035, 1.455, 4.371], [5.035, 5.821, 4.359], [1.261, 3.627, 4.36], [1.263, 7.996, 4.369], [2.519, 1.446, 4.368], [2.523, 5.811, 5.906], [3.782, 3.633, 5.905], [5.036, 5.819, 5.902], [3.774, 7.998, 5.921], [1.262, 3.628, 5.904], [5.035, 1.457, 5.919], [1.258, 7.997, 5.92], [2.518, 1.447, 5.92], [3.778, 6.541, 6.411], [5.039, 4.37, 6.404], [2.522, 4.351, 6.41], [1.263, 6.538, 6.412], [-0.001, 0.013, 6.422], [3.774, 2.178, 6.42], [1.261, 2.172, 6.425], [2.516, 8.719, 6.437], [5.04, 4.361, 7.964], [2.518, 4.358, 7.973], [3.761, 6.548, 7.984], [1.271, 6.549, 7.985], [0.004, 0.011, 7.999], [3.769, 2.185, 8.014], [1.271, 2.185, 8.015], [2.522, 8.726, 8.038], [5.032, 7.3, 8.424], [5.04, 2.939, 8.433], [1.285, 5.077, 8.454], [3.757, 5.076, 8.452], [2.519, 2.91, 8.49], [2.516, 7.259, 8.494], [3.772, 0.718, 8.525], [1.272, 0.719, 8.523], [5.042, 5.958, 10.171], [5.043, 1.734, 10.338], [2.517, 4.116, 10.588], [2.526, 8.324, 10.727], [2.5, 2.035, 12.485], [4.978, 6.932, 12.742], [5.007, 4.084, 13.207], [5.007, 0.63, 13.811], [2.474, 6.424, 14.043], [2.488, 2.637, 15.242], [2.471, 8.557, 15.908], [4.999, 4.124, 16.014], [4.995, 7.015, 16.419], [5.005, 1.754, 17.497], [2.484, 4.936, 17.63], [2.479, 8.395, 18.713], [2.485, 2.569, 19.11], [4.992, 6.857, 19.221], [5.008, 4.059, 19.884], [4.988, 0.274, 21.078], [2.495, 6.061, 21.326]]}, "structure_relaxed_in_r2scan": {"lattice_angstrom": [[5.035, 0.0, 0.0], [0.0, 8.722, 0.0], [0.035, -3.462, 34.547]], "species": ["Er", "Pt", "Pt", "Er", "Er", "Er", "Er", "C", "C", "C", "C", "C", "C", "C", "C", "C", "C", "C", "C", "C", "C", "C", "C", "C", "C", "C", "C", "C", "C", "C", "C", "C", "C", "C", "C", "C", "C", "C", "C", "C", "C", "C", "C", "C", "C", "C", "C", "C", "C", "C", "C", "C", "C", "C", "C", "C", "C", "C", "C", "C", "C", "C", "C", "C", "C", "C", "C", "C", "C", "C", "C", "C", "C", "C", "C", "C", "C", "C", "C", "C", "C", "C", "C", "C", "C", "C", "C", "C", "C", "C", "C", "C", "C", "C", "C", "C", "C", "C", "C", "C", "C", "C", "C", "C", "C", "C", "C", "C", "C", "C", "C", "C", "C", "C", "C", "C", "C", "C", "C", "C", "C", "C", "C", "C", "C", "C", "C", "C", "C", "C", "C", "C", "C", "C", "C", "C", "C", "C", "C", "C", "C", "C", "C", "C", "C", "C", "C", "C", "C", "C", "C", "Er", "Er", "Er", "Er", "Pt", "Pt", "Er", "Er", "Er", "Er", "Pt", "Pt", "Er", "Er", "Er", "Er", "Pt", "Pt", "Er", "Er", "Er"], "cartesian_positions_angstrom": [[2.449, 6.03, -13.112], [2.408, 3.134, -12.631], [4.999, 8.001, -12.384], [0.012, 1.672, -10.621], [-0.007, 6.049, -10.464], [2.521, 8.41, -10.365], [2.52, 4.103, -10.182], [3.775, 0.731, -8.515], [1.259, 0.73, -8.515], [-0.0, 7.283, -8.466], [-0.002, 2.925, -8.501], [3.781, 5.088, -8.45], [1.254, 5.087, -8.452], [2.518, 7.225, -8.436], [2.517, 2.869, -8.374], [-0.001, 1.452, -8.033], [3.78, 7.993, -8.01], [1.255, 7.991, -8.01], [2.517, 1.438, -7.996], [3.787, 3.627, -7.978], [0.0, 5.814, -7.99], [1.247, 3.627, -7.979], [2.517, 5.807, -7.976], [5.037, 1.454, -6.435], [3.777, 7.993, -6.422], [1.261, 8.0, -6.422], [3.779, 3.633, -6.406], [5.035, 5.821, -6.41], [2.515, 1.438, -6.417], [2.52, 5.807, -6.408], [1.255, 3.636, -6.405], [-0.001, 0.003, -5.925], [3.774, 2.174, -5.923], [2.518, 4.357, -5.906], [2.521, 8.715, -5.915], [3.774, 6.54, -5.909], [1.263, 6.544, -5.92], [1.26, 2.178, -5.921], [5.033, 4.366, -5.909], [3.777, 6.54, -4.359], [2.519, 4.356, -4.363], [3.781, 2.176, -4.372], [2.514, -0.002, -4.368], [-0.001, 0.004, -4.369], [1.257, 6.544, -4.37], [1.258, 2.18, -4.37], [0.005, 4.362, -4.362], [3.778, 5.083, -3.855], [1.264, 5.091, -3.854], [0.001, 7.271, -3.857], [3.773, 0.725, -3.857], [2.516, 7.268, -3.856], [1.258, 0.729, -3.857], [-0.0, 2.906, -3.856], [2.521, 2.902, -3.857], [3.777, 5.088, -2.313], [1.259, 5.088, -2.313], [0.0, 7.268, -2.313], [3.777, 0.727, -2.313], [2.518, 7.268, -2.313], [1.259, 0.727, -2.313], [0.0, 2.907, -2.313], [2.518, 2.907, -2.313], [0.0, 5.814, -1.799], [2.518, 5.814, -1.799], [1.259, 7.995, -1.799], [0.0, 1.454, -1.799], [3.777, 7.995, -1.799], [2.518, 1.454, -1.799], [1.259, 3.634, -1.799], [3.777, 3.634, -1.799], [0.0, 5.814, -0.257], [2.518, 5.814, -0.257], [1.259, 7.995, -0.257], [0.0, 1.454, -0.257], [3.777, 7.995, -0.257], [2.518, 1.454, -0.257], [1.259, 3.634, -0.257], [3.777, 3.634, -0.257], [1.259, 6.541, 0.257], [3.777, 6.541, 0.257], [2.518, 8.722, 0.257], [1.259, 2.18, 0.257], [0.0, 0.0, 0.257], [3.777, 2.18, 0.257], [2.518, 4.361, 0.257], [0.0, 4.361, 0.257], [1.259, 6.541, 1.799], [3.777, 6.541, 1.799], [2.518, 8.722, 1.799], [1.259, 2.18, 1.799], [0.0, 0.0, 1.799], [3.777, 2.18, 1.799], [2.518, 4.361, 1.799], [0.0, 4.361, 1.799], [2.518, 7.268, 2.313], [0.0, 7.268, 2.313], [3.777, 0.727, 2.313], [2.518, 2.907, 2.313], [1.259, 0.727, 2.313], [0.0, 2.907, 2.313], [3.777, 5.088, 2.313], [1.259, 5.088, 2.313], [2.514, 7.267, 3.857], [0.0, 7.272, 3.857], [3.776, 0.724, 3.857], [2.515, 2.904, 3.857], [1.258, 0.729, 3.857], [0.002, 2.909, 3.856], [3.777, 5.084, 3.854], [1.258, 5.088, 3.854], [3.772, 7.994, 4.369], [2.519, 5.811, 4.362], [3.774, 3.629, 4.365], [5.033, 1.456, 4.365], [5.034, 5.817, 4.362], [1.261, 3.634, 4.369], [1.26, 8.0, 4.371], [2.518, 1.45, 4.371], [2.515, 5.81, 5.91], [3.779, 3.631, 5.914], [5.036, 5.818, 5.904], [3.779, 7.996, 5.92], [1.254, 3.636, 5.919], [5.037, 1.459, 5.913], [1.258, 8.001, 5.922], [2.517, 1.45, 5.928], [3.773, 6.538, 6.407], [5.032, 4.37, 6.41], [2.519, 4.355, 6.411], [1.26, 6.543, 6.408], [-0.001, 0.015, 6.417], [3.778, 2.176, 6.423], [1.258, 2.179, 6.423], [2.521, 8.72, 6.436], [5.037, 4.37, 7.977], [2.518, 4.362, 7.99], [3.766, 6.549, 7.98], [1.27, 6.551, 7.98], [0.002, 0.017, 7.997], [3.773, 2.184, 8.011], [1.263, 2.187, 8.011], [2.518, 8.725, 8.035], [5.035, 7.308, 8.374], [5.035, 2.952, 8.438], [1.265, 5.091, 8.451], [3.772, 5.089, 8.451], [2.519, 2.894, 8.467], [2.518, 7.252, 8.502], [3.778, 0.724, 8.516], [1.259, 0.726, 8.516], [5.039, 6.074, 10.182], [5.041, 1.768, 10.369], [2.516, 4.127, 10.466], [2.528, 8.502, 10.624], [2.497, 2.177, 12.387], [4.971, 7.056, 12.623], [4.996, 4.16, 13.123], [4.998, 0.753, 13.708], [2.461, 6.632, 13.793], [2.476, 2.705, 15.085], [2.464, 8.627, 15.702], [4.996, 4.108, 15.867], [4.986, 7.029, 16.155], [4.992, 1.679, 17.185], [2.478, 5.028, 17.366], [2.467, 8.406, 18.438], [2.483, 2.602, 18.693], [4.981, 6.808, 18.892], [5.001, 4.005, 19.464], [4.972, 0.116, 20.768], [2.49, 5.963, 20.847]]}}], "notes_on_the_results": {"notes": ["the search could add or remove atoms at the chemical potentials given, as if from a reservoir, and the interface energy includes what that gained; had the two crystals been their only source, with pure elements left over, the same cells would give 3.26 J/m², or less if those elements reacted in turn"]}, "run_times": ["structure search with the learned potential PET-MAD (172 atoms): 966 s on 16 vCPUs (AMD EPYC).", "r²SCAN relaxation in our DFT code (172 atoms): 362 s on 16 vCPUs (AMD EPYC).", "r²SCAN single point in our DFT code (172 atoms): 396 s on 16 vCPUs (AMD EPYC)."]}